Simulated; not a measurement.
{"formula": "Sr2TmReO6", "space_group": "Fm-3m", "property": "orbital make-up of the electronic states", "method": {"name": "r²SCAN, with Löwdin's projections of the states", "program": "our DFT code", "known_error": "In our tests on 61 crystals, our DFT code and VASP agreed within 0.05 eV on a centre and 1 point on a share nine times in ten, but another choice of orbitals often changes a share by 10 to 60% of itself, and typically moves a centre by 0.1 eV, or by 0.3 for an early metal's d and 0.7 for a metal's p."}, "notes": ["Our DFT code projects the states on free atoms' orbitals, made orthogonal by Löwdin's method, and our own script averages over energy, so counts and shares are approximate.", "A shell's centre is the mean energy of the middle 80% of its filled states, over all its element's atoms, and its marks are the means around their 10% and 90% points. Its count includes its share of the bonds, so a formally empty shell has one too.", "What a shell has below the lowest energy that is counted, as in the 2s bands of N, O and F, is left out, so its count can be short.", "Energies are from the Fermi level, and states are counted down to −12 eV. A shell may have gaps between its marks, so its centre is a mean and needn't be a level. Weight in a distant band can pull a mark far out, and the centre too.", "Densities of states are of both spins, and are converged to about 5%, except beside narrow peaks and in dips. Those at the Fermi level are averaged over about 0.1 eV, so beside a steep edge they take in its tail.", "The rest of the states lies in shells that aren't named, such as most elements' outer s, or in no orbital, as between the atoms. Most metals' empty p shells aren't projected on, so their neighbours' counts and shares take in part of that weight.", "The empty d shell of Sr is projected on for the shares, and not for the counts.", "The d shells of Sr and Tm are wide enough to take in part of the neighbours' states, so their weight in the filled states and at the Fermi level can be too high.", "These states are calculated without spin–orbit coupling, which would split Re 5d.", "The remaining notes are on the crystal's structure and ground state.", "Tm is calculated as trivalent, with its 4f electrons held in the core, so their moment and levels are left out. Its PAW file is pslibrary's, regenerated with an added f projector that was set by agreement with VASP.", "Without a U, r²SCAN can turn an insulating oxide or halide with moments into a metal.", "r²SCAN can give a metal moments that are too large, or that the real one lacks, and can choose the wrong order."], "caution": "The crystal's structure or ground state is in some doubt; see the notes after the results.", "values": {"filled_shells": {"Tm 5d": {"electrons_per_atom": 1.4, "centre_eV": -5.21, "lower_mark_eV": -7.2, "upper_mark_eV": -2.4}, "Re 5d": {"electrons_per_atom": 4.3, "centre_eV": -5.25, "lower_mark_eV": -7.3, "upper_mark_eV": -0.2}, "O 2p": {"electrons_per_atom": 5.0, "centre_eV": -4.67, "lower_mark_eV": -6.9, "upper_mark_eV": -3.1}}, "states_at_the_fermi_level_per_eV_per_atom": 0.33, "mean_states_per_eV_per_atom_in_ranges_from_the_fermi_level": {"−1.5 to 0 eV": 0.13, "−0.3 to 0 eV": 0.34, "0 to 0.3 eV": 0.26, "0 to 1.5 eV": 0.19}, "shares_at_the_fermi_level_percent": {"Re 5d": 57, "O 2p": 34, "Sr 4d": 4, "Tm 5d": 1, "the rest": 3}, "states_at_the_fermi_level_per_eV_per_atom_of_its_element": {"Sr 4d": 0.068, "Tm 5d": 0.039, "Re 5d": 1.87, "O 2p": 0.19}}, "structure": {"cell": {"a": 8.2}, "sites": [["Sr", "8c", 0.25, 0.25, 0.25], ["Tm", "4a", 0, 0, 0], ["Re", "4b", 0.5, 0.5, 0.5], ["O", "24e", 0.2624, 0, 0]], "relaxed_in": "r²SCAN", "starting_structure": "a calculated one from the Materials Project"}, "ground_state": {"method": "r²SCAN", "program": "our DFT code", "energy_above_hull_meV_per_atom": 35, "magnetic_order_without_4f_moments": "ferromagnetic", "kind_of_order_is_decided_in_this_method": false}, "notes_on_the_results": {"notes": ["Within 1.5 eV of the Fermi level the density of states, per eV and atom and averaged over about 0.1 eV, is highest (0.37) at −0.05 eV. It stays above half of that from −0.42 to +0.33 eV. Unaveraged, it is under 0.002, as in a gap or a very light band, from about −2.57 to −1.02 eV.", "The remaining notes are on the crystal's structure and ground state.", "The magnetic order is undecided, since the lowest states are too close to rank with confidence.", "The Re ions lie on a symmetry axis and, by a rough count from the net moment, may have their d level partly filled. Uniform strains that split it led to no clearly lower state, but no run started from a Jahn–Teller distortion that alternates from ion to ion. So r²SCAN could have missed a gap that needs such a distortion, or an order of the orbitals or charges.", "The ground state leaves out spin–orbit coupling, which is strong on Re, and can change or remove the moments, and with them the order and any gap."]}, "run_times": {"this_property": ["Our DFT code, r²SCAN single point with density of states, 2 runs (10 atoms, 8×8×8 k-mesh, 14×14×14 k-mesh for the density of states, spin-polarised): 16 s each on 16 vCPUs (AMD EPYC).", "Of these, the runs added for the analysis of the shells (methods run: r²SCAN) used 4.3 vCPU-minutes.", "Of these, the runs added for the analysis of the Fermi level (methods run: r²SCAN) used 4.3 vCPU-minutes.", "A calculation may also rest on runs that weren't added for it."]}}